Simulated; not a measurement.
{"formula": "Ba2MgH6", "space_group": "P-3m1", "property": "Bader charges", "method": {"name": "r²SCAN, with Bader's analysis of the density", "program": "our DFT code", "known_error": "In our tests on over 100 crystals, our DFT code's and VASP's mean charges of an element differed by 0.01 e in the median, and by about 0.3 e at most, in perchlorates, where our DFT code's match a calculation with all the electrons."}, "notes": ["A Bader charge is not an oxidation state: in a salt it's usually smaller, and in an alloy it also counts how the atoms share the space.", "Our own script averages the atoms' charges, and gives any maximum of the density on a bond between two like atoms of a non-metal or metalloid to those atoms.", "The remaining notes are on the crystal's structure and ground state.", "The gap in r²SCAN is typically 20 to 30% too narrow, by our tests."], "values": {"mean_charges_e": {"Ba": 1.42, "Mg": 1.65, "H": -0.75}, "mean_basin_volumes_Å3": {"Ba": 25.4, "Mg": 5.8, "H": 11.7}}, "structure": {"cell": {"a": 5.694, "c": 4.519}, "sites": [["Ba", "2d", "1/3", "2/3", 0.2672], ["Mg", "1a", 0, 0, 0], ["H", "6i", 0.171, 0.829, 0.7751]], "relaxed_in": "r²SCAN", "starting_structure": "a calculated one from the Materials Project"}, "ground_state": {"method": "r²SCAN", "program": "our DFT code", "energy_above_hull_meV_per_atom": 0, "magnetic_order": "none"}, "run_times": {"this_property": ["Our DFT code, r²SCAN single point with Bader charges (9 atoms, 384 k-points): 7 s on 4 vCPUs (AMD EPYC)."]}}